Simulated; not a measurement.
{"material": "amorphous C₅₉H₂₀Si₁₁O₁₀ at 2.711 g/cm³", "family": "covalent amorphous films", "design": {"base": "C", "second": "H", "second_percent": 20, "third": "O", "third_percent": 10, "fourth": "Si", "fourth_percent": 11, "packing": 99}, "nominal_atomic_percent": {"C": 59.0, "H": 20.0, "O": 10.0, "Si": 11.0}, "method": "One cell of this glass, which learned potentials quenched from the melt and DFT then relaxed. One cell's values scatter about the glass's. Springs hindered gas molecules from forming while it was hot, and where there is Si they also hinder any O from bonding to C or H. The density is an input. So fast a quench leaves far more dangling bonds than a real film has, and the composition may really crystallise or unmix. VASP then calculated the cells in r²SCAN+rVV10 at one k-point, without spin. A learned potential proposes how the ions follow a strain or a field, and directions in which it slides are pinned. That can leave one cell's modulus a fifth too high. The moduli are Voigt's averages, an upper bound. Neighbours are counted within 0.4 Å of the sum of their covalent radii but not across four-membered rings, and their means are over the atoms other than hydrogen. The mean bond length averages each kind of bond's median, and leaves out bonds to hydrogen. The formation energy is from the elements' crystals and molecules, with no correction. The electrons' responses are plain r²SCAN's. The spectrum is of independent electrons on a finer mesh, with the empty bands raised by HSE06's shift. The index is at 633 nm, from ε∞ in a finite field, with that spectrum's dispersion.", "check_against_measurements": {"summary": "Against measurements on deposited films, at their measured densities, this method's mean error, and its root-mean-square error in a change, were: Young's modulus 15% high and 31% (9 cases, and 4 with no value); index 31% high and 76% (10 cases, and 7 with no value); dielectric constant κ 4% low and 23% (13 cases, and 1 with no value). Over amorphous materials of all sorts, they were 1% high and 2% for 50 bond lengths, and 1% high and 13% for 53 coordination numbers. The index did no better than predicting no change. No formation energy or thermal conductivity was compared.", "properties": {"Young's modulus": {"bar": "missed, with an error in a change of 31%, against a bar of 22% and 143% for predicting no change", "least_change_taken_as_resolved": "37%"}, "dielectric constant κ": {"bar": "missed, with an error in a change of 23%, against a bar of 15% and 40% for predicting no change", "least_change_taken_as_resolved": "27%"}, "mean bond length": {"bar": "missed, with an error in a change of 2.7% among films, against a bar of 2% and 22% for predicting no change", "least_change_taken_as_resolved": "4%"}, "mean coordination number": {"bar": "missed, with an error in a change of 13% (15% among films), against a bar of 10% and 69% for predicting no change", "least_change_taken_as_resolved": "17%"}}, "failed": {"refractive index": "an error in a change of 76%, against a bar of 3.5% and 18% for predicting no change"}}, "atoms_in_the_cell": {"C": 70, "H": 24, "O": 12, "Si": 13}, "density_g_per_cm3": 2.711, "youngs_modulus_gpa": 281.457, "mean_coordination": 3.516, "mean_bond_length_angstrom": 1.604, "formation_energy_ev_per_atom": -0.036, "pressure_gpa": 10.791, "bulk_modulus_gpa": 197.034, "shear_modulus_gpa": 111.519, "failures": [], "structure_from_the_learned_potential": {"cubic_cell_side_angstrom": 9.55, "positions_angstrom": {"C": [[3.681, 2.345, 6.493], [4.875, 4.854, 1.962], [6.964, 1.805, 1.382], [3.601, 8.162, 4.455], [3.633, 2.039, 4.054], [8.966, 3.31, 4.022], [4.013, 0.902, 8.63], [3.764, 1.027, 7.164], [9.508, 1.761, 1.658], [5.521, 4.62, 3.306], [1.779, 0.469, 0.685], [4.402, 8.507, 0.551], [1.086, 5.449, 4.767], [0.918, 3.981, 4.155], [2.253, 0.533, 6.891], [2.189, 7.798, 4.831], [2.66, 4.015, 2.303], [5.002, 1.32, 0.192], [8.212, 2.453, 1.665], [1.891, 9.242, 1.999], [1.861, 8.706, 7.217], [2.181, 6.368, 6.822], [2.765, 2.075, 5.207], [6.43, 3.332, 3.247], [2.448, 0.572, 5.358], [1.627, 2.969, 0.023], [3.253, 7.605, 0.797], [1.972, 6.449, 4.02], [5.662, 7.419, 7.766], [2.165, 7.911, 1.506], [5.517, 7.211, 3.077], [5.873, 2.243, 2.282], [3.909, 9.491, 5.019], [0.232, 1.26, 8.606], [6.463, 0.97, 0.346], [4.195, 9.0, 8.705], [1.447, 9.188, 4.582], [1.768, 5.321, 6.051], [5.918, 5.841, 2.526], [2.986, 3.449, 7.287], [2.168, 7.628, 6.331], [1.257, 4.19, 2.735], [2.942, 0.675, 1.571], [9.341, 9.419, 8.36], [1.841, 3.238, 5.147], [4.407, 5.007, 4.336], [3.465, 5.266, 2.182], [8.47, 4.753, 2.007], [7.049, 9.273, 9.515], [0.337, 4.722, 1.878], [0.294, 1.269, 2.908], [2.204, 4.044, 6.186], [0.826, 1.593, 0.424], [4.39, 0.352, 1.323], [4.382, 0.932, 3.929], [0.881, 8.447, 8.11], [3.247, 2.771, 2.95], [9.255, 1.822, 4.157], [2.943, 2.049, 1.88], [0.932, 9.466, 3.119], [1.77, 2.903, 8.049], [1.247, 1.593, 7.492], [8.245, 8.827, 9.104], [2.761, 3.109, 0.961], [4.612, 9.543, 6.447], [3.408, 5.991, 3.539], [5.169, 0.824, 2.66], [4.18, 7.266, 3.661], [7.998, 3.528, 2.779], [4.674, 8.465, 7.551]], "H": [[5.63, 0.349, 6.32], [1.903, 9.348, 9.41], [0.104, 5.868, 4.812], [3.904, 4.145, 4.726], [5.978, 0.13, 2.765], [4.642, 2.697, 6.142], [6.58, 7.861, 7.375], [6.255, 7.504, 3.81], [8.9, 9.512, 7.354], [5.602, 7.95, 2.285], [0.558, 9.146, 5.215], [4.765, 5.579, 5.175], [0.966, 3.556, 7.718], [8.396, 3.719, 4.828], [0.696, 7.436, 8.413], [0.607, 1.857, 6.65], [2.412, 6.239, 7.867], [1.459, 6.708, 3.107], [8.352, 7.746, 9.092], [1.321, 7.234, 1.501], [6.458, 2.948, 4.255], [8.949, 1.92, 8.439], [0.494, 1.769, 4.908], [3.102, 1.276, 9.054]], "O": [[8.911, 6.792, 6.727], [6.642, 6.43, 5.635], [7.636, 9.475, 3.43], [8.735, 4.004, 6.669], [7.246, 2.714, 8.259], [7.784, 9.005, 5.871], [0.074, 5.413, 8.753], [8.498, 7.469, 1.791], [6.143, 4.136, 6.221], [7.196, 5.388, 8.131], [7.178, 1.819, 5.835], [8.736, 7.338, 4.228]], "Si": [[7.293, 3.169, 6.718], [8.68, 5.403, 7.495], [7.912, 7.39, 5.606], [7.89, 0.749, 4.845], [4.227, 4.53, 8.328], [7.195, 3.546, 0.144], [4.868, 3.242, 0.789], [8.833, 8.414, 3.025], [1.113, 4.787, 0.254], [3.14, 5.826, 0.4], [6.057, 7.679, 0.049], [7.415, 6.194, 1.514], [5.887, 5.669, 7.056]]}}, "structure_relaxed_by_dft": {"cubic_cell_side_angstrom": 9.55, "positions_angstrom": {"C": [[3.682, 2.361, 6.491], [4.86, 4.832, 1.983], [6.966, 1.844, 1.378], [3.602, 8.159, 4.464], [3.635, 2.043, 4.047], [8.961, 3.316, 4.034], [4.008, 0.918, 8.632], [3.771, 1.044, 7.164], [9.512, 1.767, 1.656], [5.524, 4.617, 3.307], [1.761, 0.466, 0.685], [4.395, 8.496, 0.548], [1.064, 5.449, 4.756], [0.9, 3.987, 4.158], [2.266, 0.544, 6.891], [2.179, 7.815, 4.823], [2.649, 3.988, 2.31], [5.001, 1.319, 0.193], [8.247, 2.495, 1.638], [1.876, 9.238, 1.989], [1.914, 8.714, 7.226], [2.213, 6.361, 6.794], [2.778, 2.083, 5.213], [6.44, 3.327, 3.256], [2.451, 0.579, 5.355], [1.597, 2.966, 0.024], [3.233, 7.597, 0.78], [1.962, 6.457, 4.024], [5.657, 7.412, 7.745], [2.143, 7.909, 1.482], [5.518, 7.201, 3.074], [5.889, 2.233, 2.287], [3.918, 9.494, 5.022], [0.224, 1.23, 8.588], [6.464, 1.007, 0.316], [4.193, 9.018, 8.699], [1.438, 9.197, 4.575], [1.766, 5.33, 6.035], [5.913, 5.839, 2.521], [2.973, 3.453, 7.299], [2.148, 7.643, 6.326], [1.247, 4.168, 2.734], [2.94, 0.659, 1.57], [9.363, 9.378, 8.354], [1.838, 3.243, 5.151], [4.417, 5.0, 4.335], [3.446, 5.263, 2.188], [8.459, 4.748, 2.013], [7.058, 9.311, 9.487], [0.325, 4.722, 1.89], [0.273, 1.256, 2.902], [2.188, 4.041, 6.196], [0.818, 1.593, 0.412], [4.386, 0.35, 1.333], [4.387, 0.93, 3.931], [0.916, 8.421, 8.11], [3.251, 2.765, 2.94], [9.245, 1.823, 4.156], [2.957, 2.042, 1.865], [0.921, 9.461, 3.113], [1.748, 2.906, 8.042], [1.235, 1.588, 7.476], [8.253, 8.818, 9.109], [2.768, 3.114, 0.941], [4.627, 0.014, 6.445], [3.406, 5.984, 3.546], [5.17, 0.816, 2.656], [4.172, 7.26, 3.659], [8.0, 3.538, 2.807], [4.696, 8.5, 7.553]], "H": [[5.645, 0.379, 6.316], [1.898, 9.35, 9.406], [0.085, 5.873, 4.823], [3.95, 4.121, 4.74], [5.984, 0.123, 2.763], [4.647, 2.722, 6.152], [6.596, 7.858, 7.385], [6.243, 7.485, 3.829], [8.906, 9.419, 7.348], [5.611, 7.959, 2.298], [0.549, 9.166, 5.217], [4.772, 5.591, 5.168], [0.931, 3.545, 7.709], [8.398, 3.724, 4.848], [0.762, 7.401, 8.417], [0.594, 1.845, 6.626], [2.615, 6.177, 7.782], [1.455, 6.729, 3.106], [8.339, 7.733, 9.133], [1.287, 7.237, 1.475], [6.447, 2.939, 4.268], [8.92, 1.867, 8.423], [0.475, 1.724, 4.909], [3.104, 1.317, 9.056]], "O": [[8.915, 6.829, 6.746], [6.66, 6.396, 5.64], [7.632, 9.457, 3.45], [8.743, 4.076, 6.654], [7.346, 2.779, 8.28], [7.777, 9.011, 5.878], [0.051, 5.447, 8.781], [8.483, 7.444, 1.783], [6.133, 4.118, 6.251], [7.168, 5.438, 8.129], [7.214, 1.821, 5.884], [8.704, 7.312, 4.233]], "Si": [[7.324, 3.195, 6.734], [8.652, 5.448, 7.523], [7.899, 7.395, 5.619], [7.88, 0.755, 4.853], [4.229, 4.528, 8.334], [7.228, 3.526, 0.2], [4.874, 3.271, 0.758], [8.822, 8.388, 3.025], [1.095, 4.784, 0.267], [3.125, 5.815, 0.411], [6.042, 7.698, 0.031], [7.376, 6.179, 1.469], [5.858, 5.666, 7.05]]}}, "run_times": ["melt and quenches on learned NEPs in LAMMPS, and an anneal on PET-MAD-S 1.6, 6 runs (113 to 120 atoms): 6,832 to 7,355 s each on 4 vCPUs (AMD EPYC).", "r²SCAN+rVV10 relaxation in VASP, 5 runs (113 to 120 atoms): 402 to 1,610 s each on 16 vCPUs (AMD EPYC).", "r²SCAN response to a field in VASP, 3 runs (113 to 119 atoms): 626 to 1,505 s each on 16 vCPUs (AMD EPYC, Intel Xeon).", "r²SCAN+rVV10 force constants in VASP, 3 runs (113 to 119 atoms): 425 to 790 s each on 16 vCPUs (AMD EPYC).", "r²SCAN+rVV10 elastic constants in VASP, 5 runs (113 to 120 atoms): 440 to 927 s each on 16 vCPUs (AMD EPYC, Intel Xeon).", "HSE06 levels in VASP, 3 runs (113 to 119 atoms): 79 to 106 s each on 16 vCPUs (AMD EPYC).", "r²SCAN optical spectrum in VASP, 3 runs (113 to 119 atoms): 290 to 328 s each on 16 vCPUs (AMD EPYC)."]}